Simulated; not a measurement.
{"guest": "S", "face": "Al₃Ti(110)", "about": "S on the face and between the atoms under it. That bears on whether it gathers at the face of a growing film of Al3Ti, or is buried in it. The face was cut from the crystal with a = 3.83, c = 8.61 Å, with Al outermost.", "coverage": "1 S atom in the cell, or 1.4 on each nm²", "method": "Plane-wave PAW DFT in VASP 6.6.1, with its usual datasets at 450 eV. rev-vdW-DF2 made the structures, from the proposals of the learned potential PET-MAD. RPBE, BEEF-vdW and r²SCAN+rVV10 are single points on those, with all lengths scaled to each one's own lattice. The face is an ideal one, in a small cell with no other defect, and energies are electronic unless they say otherwise. The slab is Al42Ti12, 10.8 Å thick with its lowest 18 atoms held, in a cell of 0.70 nm² by 24.3 Å. Its k-mesh is 3×3 for structures and 4×4 shifted for energies, which are extrapolated from a Gaussian smearing of 0.2 eV, and have a dipole correction. The slab's runs have no spin, and each state was tested for a magnet from one start in rev-vdW-DF2. Against rev-vdW-DF2's, lengths are +1.0% in RPBE, +0.1% in BEEF-vdW, -0.4% in r²SCAN+rVV10. A depth is measured from the surface that a ball of radius 4 Å traces as it rolls over the film's nuclei. An atom is on the face where that is negative, shallow down to 2.15 Å, and deep from there to 5 Å.", "search": "PET-MAD relaxed 133 starts of the atom, on the face and under it, and found 4 minima that leave the other atoms on their sites. DFT relaxed the lowest few of each zone, and also started in up to three shallow holes where PET-MAD has no minimum. A zone's state is the lowest that ended there. Any structure in which whole planes of the film had slid was set aside, even if lower, since these values are for the unfaulted film. PET-MAD then tried 40 bands between near minima, and 48 pushes of the atom. A top is the highest saddle that DFT converged on the lowest route that was found between two states, and was followed down on both sides. A route may begin at any site on the face whose depth is less than −0.8 Å, since moves along the face are taken to be easier. A lower state or route may exist, and a hop this near the face needn't have the bulk's barrier.", "known_errors": ["Our check against measurements, mostly quoted ones, had only lone atoms in pure metals, with no halogen and only two on a lattice site. It added the interstitials' zero-point energies. For the deepest H's energy against the enthalpy of solution in the bulk, in 14 cases (H), rev-vdW-DF2 was off by a mean 0.11 eV (24% of their mean size), and by 21% in the changes between them, which met our mark. The first figure is 42% in RPBE, 52% in BEEF-vdW and 23% in r²SCAN+rVV10. For the face's state against the deepest, beside the enthalpy of segregation, in 15 cases (C, S, Si and H), rev-vdW-DF2 was off by a mean 0.29 eV (23% of their mean size), and by 56% in the changes between them, which missed our mark. The first figure is 25% in RPBE, 25% in BEEF-vdW and 30% in r²SCAN+rVV10. Those on a lattice site were off by 0.70 eV (50%) and 0.75 eV (79%), against measurements that we had marked beforehand as weak.", "For the barriers against measured ones, most of which are of diffusion in the bulk and were set beside the inner hop's, in 15 cases (C, H, N and O), rev-vdW-DF2 was off by a mean 0.24 eV (18% of their mean size), and by 34% in the changes between them, which missed our mark. The first figure is 17% in RPBE, 19% in BEEF-vdW and 19% in r²SCAN+rVV10.", "In random samples, the differences between a case's states and tops moved by a mean 0.01 eV (1% of their mean size) and at most 0.10 eV, in 174 cases, with two more k-points each way in rev-vdW-DF2. Lone atoms' formation energies then moved by a mean 0.01 eV (1% of their mean size) and at most 0.14 eV, in 171 cases. The Bader charges' grid wasn't tested.", "Our DFT code, a second code with its own datasets, differed on the energies between states and tops by a mean 0.02 eV (1% of their mean size) and at most 0.14 eV, in 122 cases, and in r²SCAN+rVV10 by a mean 0.02 eV (1% of their mean size) and at most 0.15 eV, in 122 cases. It didn't repeat the formation energies.", "On lattice sites, a larger slab moved those differences in rev-vdW-DF2 by a mean 0.11 eV (13% of their mean size) and at most 0.53 eV, in 18 cases, and the formation energies by a mean 0.09 eV (5% of their mean size) and at most 0.59 eV, in 20 cases.", "Between the atoms, a larger slab moved those differences in rev-vdW-DF2 by a mean 0.08 eV (4% of their mean size) and at most 0.37 eV, in 9 cases, and the formation energies by a mean 0.05 eV (4% of their mean size) and at most 0.20 eV, in 9 cases.", "With three times the starts, on the same potential, 1 of 119 states and 1 of 15 tops were new or over 0.05 eV lower."], "states": {"on the face": {"formation_energy_eV": {"from": "H2S less H2, in the gas", "rev-vdW-DF2": -2.11, "RPBE": -1.69, "BEEF-vdW": -2.0, "r²SCAN+rVV10": -2.1, "range": "0.42 eV, 21% of their mean size", "signs": "agree"}, "in_rev-vdW-DF2": {"depth_Å": -1.93, "height_over_the_clean_face's_outermost_atoms_Å": 1.25, "nearest_neighbours_Å": {"Al": [2.25, 2.25], "Ti": [2.63]}, "bader_charge_e": -1.44, "largest_move_of_a_film_atom_Å": 0.23, "strain_energy_of_the_film_without_its_guests_on_the_structures_mesh_eV": 0.28, "wavenumbers_cm-1": "146 262 309", "it_and_its_neighbours_Å": "S 0.00 0.00 1.25; Al -1.89 0.33 0.07; Al 0.79 1.75 0.07; Ti 0.52 -0.97 -1.15"}}, "shallow": "No minimum was found that leaves the other atoms on their sites. DFT's starts there ended 5 with one of the film's atoms moved by over 1.5 Å. The lowest structure at that depth, with one of the film's atoms moved by over 1.5 Å, lies +1.59 eV from the state on the face, in rev-vdW-DF2 on the structures' mesh.", "deep": {"formation_energy_eV": {"from": "H2S less H2, in the gas", "rev-vdW-DF2": 1.59, "RPBE": 2.27, "BEEF-vdW": 2.09, "r²SCAN+rVV10": 2.09, "range": "0.68 eV, 34% of their mean size", "signs": "agree"}, "energy_over_that_on_the_face_eV": {"rev-vdW-DF2": 3.7, "RPBE": 3.96, "BEEF-vdW": 4.09, "r²SCAN+rVV10": 4.19, "range": "0.49 eV, 12% of their mean size", "signs": "agree"}, "in_rev-vdW-DF2": {"depth_Å": 4.56, "height_over_the_clean_face's_outermost_atoms_Å": -5.19, "nearest_neighbours_Å": {"Ti": [2.19, 2.2], "Al": [2.27, 2.28, 2.41, 2.42]}, "bader_charge_e": -2.12, "largest_move_of_a_film_atom_Å": 0.48, "strain_energy_of_the_film_without_its_guests_on_the_structures_mesh_eV": 2.31, "wavenumbers_cm-1": "231 348 477", "it_and_its_neighbours_Å": "S 0.00 0.00 -5.19; Ti 1.33 0.71 -3.59; Ti -1.37 -0.72 -6.76; Al -1.41 -0.74 -3.57; Al 1.34 0.72 -6.88; Al 1.09 -2.15 -5.28; Al -1.17 2.11 -5.28"}}}, "barriers": {"rates": "By transition-state theory for one atom, at kT/h over the highest in free energy of the top and the two states, with no tunnelling or count of equivalent paths. Only that atom vibrates, harmonically and as in rev-vdW-DF2, with modes under 50 cm⁻¹ raised to that. At a top it has the two modes across its own motion.", "°C": [200, 300, 400], "from the face to the deep state": {"route": "PET-MAD's route has 5 saddles, of which DFT tried the highest 1. DFT tried the tops of 3 routes.", "inward": {"barrier_eV": {"rev-vdW-DF2": 4.64, "RPBE": 4.81, "BEEF-vdW": 4.99, "r²SCAN+rVV10": 5.24, "range": "0.60 eV, 12% of their mean size"}, "rev-vdW-DF2_zero_point_change_to_the_top_eV": -0.01, "rev-vdW-DF2_prefactor_at_300_°C_per_s": "3.3e+12", "log10_rate_constant_per_s": {"rev-vdW-DF2": [-36.9, -28.2, -22.2], "RPBE": [-38.7, -29.8, -23.5], "BEEF-vdW": [-40.6, -31.3, -24.8], "r²SCAN+rVV10": [-43.3, -33.5, -26.7], "range": [6.4, 5.3, 4.5]}}, "outward": {"no_single_barrier_or_rate": "In rev-vdW-DF2 on the structures' mesh, the route passes a minimum 0.34 eV under this state, at a depth of 4.0 Å, from which it has to climb 1.27 eV. That minimum would hold the atom, and the top's height wouldn't give the time that this way takes.", "top_over_this_state_eV": {"rev-vdW-DF2": 0.95, "RPBE": 0.85, "BEEF-vdW": 0.9, "r²SCAN+rVV10": 1.05, "range": "0.20 eV, 21% of their mean size"}}, "top_in_rev-vdW-DF2": {"depth_Å": 3.65, "height_over_the_clean_face's_outermost_atoms_Å": -4.12, "nearest_neighbours_Å": {"Ti": [2.17], "Al": [2.27, 2.28, 2.37, 2.39]}, "bader_charge_e": -2.02, "largest_move_of_a_film_atom_Å": 0.83, "strain_energy_of_the_film_without_its_guests_on_the_structures_mesh_eV": 2.78, "wavenumbers_cm-1": "257 371", "it_and_its_neighbours_Å": "S 0.00 0.00 -4.12; Ti -0.92 1.82 -3.38; Al -1.01 -1.44 -5.55; Al 1.79 0.04 -5.54; Al -0.94 -1.26 -2.34; Al 1.61 0.10 -2.36"}, "minima_on_its_two_sides_in_rev-vdW-DF2": {"outer": {"is": "deep", "depth_Å": 3.18, "eV_against_the_top_on_the_structures_mesh": -0.45}, "inner": {"is": "with one of the film's atoms moved by over 1.5 Å", "depth_Å": 3.98, "eV_against_the_top_on_the_structures_mesh": -1.27}}}}, "doubts": ["Some of these results are doubtful; see the notes after them."], "notes_on_the_results": {"doubts": ["The deep state isn't the lowest that was found. A structure with one of the film's atoms moved by over 1.5 Å lies 1.62 eV lower, in rev-vdW-DF2 on the structures' mesh, and such structures weren't sought for themselves."]}, "run_times": ["rev-vdW-DF2 single points on a crystal at several volumes in VASP (4 atoms): 546 s on 16 vCPUs (AMD EPYC).", "RPBE single points on a crystal at several volumes in VASP (4 atoms): 60 s on 16 vCPUs (AMD EPYC).", "BEEF-vdW single points on a crystal at several volumes in VASP (4 atoms): 553 s on 16 vCPUs (AMD EPYC).", "r²SCAN+rVV10 single points on a crystal at several volumes in VASP (4 atoms): 242 s on 16 vCPUs (AMD EPYC).", "a search with the learned potential PET-MAD, 5 runs (54 to 55 atoms): 16 to 2,212 s each on 16 vCPUs (AMD EPYC, Intel Xeon).", "rev-vdW-DF2 relaxation of a slab in VASP, with the learned potential PET-MAD choosing the steps, 12 runs (54 to 55 atoms): 454 to 1,452 s each on 16 vCPUs (AMD EPYC, Intel Xeon).", "rev-vdW-DF2 single point on a slab in VASP, with Bader's charges by critic2, 4 runs (54 to 55 atoms): 429 to 1,061 s each on 16 vCPUs (AMD EPYC, Intel Xeon).", "RPBE, BEEF-vdW and r²SCAN+rVV10 single points on a slab in VASP, 4 runs (54 to 55 atoms): 2,364 to 4,707 s each on 16 vCPUs (AMD EPYC, Intel Xeon).", "rev-vdW-DF2 test for spin in VASP (54 atoms): 953 s on 16 vCPUs (AMD EPYC).", "rev-vdW-DF2 test for spin, force constants of a guest, and single point without it in VASP, 3 runs (55 atoms): 2,190 to 2,942 s each on 16 vCPUs (AMD EPYC, Intel Xeon).", "rev-vdW-DF2 search for a saddle in VASP, with the learned potential PET-MAD choosing the steps, 4 runs (55 atoms): 707 to 1,178 s each on 16 vCPUs (AMD EPYC, Intel Xeon).", "rev-vdW-DF2 relaxations from a saddle's two sides in VASP, with the learned potential PET-MAD choosing the steps, 2 runs (55 atoms): 2,252 to 2,813 s each on 16 vCPUs (AMD EPYC).", "rev-vdW-DF2 band between two minima in VASP, with the learned potential PET-MAD choosing the steps (55 atoms): 6,775 s on 32 vCPUs (AMD EPYC).", "rev-vdW-DF2 relaxation of a molecule, and its single points in four functionals, in VASP, 2 runs (2 to 3 atoms): 132 to 206 s each on 16 vCPUs (AMD EPYC)."]}